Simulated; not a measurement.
{"material": "amorphous SiO₂/largely crystalline HfO₂ with an oxide layer of 75% Sn and 25% Al", "family": "dipole layers between amorphous silica and largely crystalline hafnia", "design": {"dopant": "Sn", "codopant": "Al", "share": 25}, "added_cations_1e14_per_cm2": {"Al": 1.81, "Sn": 5.44}, "method": "Learned potentials made this structure. NEP89 quenched the two films, and PET-MAD relaxed them, and then, with every mass set to 25 u, melted the middle of the stack at 5000 K, held it at 3200 K for 4.5 ps, cooled it to 1400 K in 9 ps and then to 100 K, and relaxed it. r²SCAN at 500 eV (PAW, Γ point, dipole correction) then relaxed it for up to 12 steps, towards 0.12 eV/Å. Atoms tagged 0 stayed where the potentials put them, and those tagged 2 moved as one body. The undoped stacks' and crystalline oxides' values were calculated beforehand in the DFT code, with the same PAW files. A threshold shift is the vacuum step of a blank, which is the same stack with a layer of HfO₂, less this stack's.", "check_against_measurements": "This method missed its check: for six elements, differences between mean shifts were 0.32 V off, where 0.25 was allowed and predicting no change gives 0.44. That supports a large change's direction, and not its size. The other quantities are unchecked. Measured with Al alone, in other stacks: +40 mV for each 10¹⁴/cm² (Suarez-Segovia et al., IEEE Electron Device Letters), and +0.12 V for 0.56 nm of its oxide (Zheng et al., IEEE Transactions on Electron Devices, 2022). No measured shift was compared for Sn.", "limits": "There is no silicon channel, gate metal or fixed charge, and the layer was put at the interface by hand. The potentials have no explicit long-range electrostatics. PET-MAD's energies favour large dipoles more than r²SCAN's do, so it probably exaggerates differences between layers. The slab's free faces can set its gap. The melt's height is fixed by an assumed volume for each oxide, which the added thickness mostly repeats.", "note": "This is one small glass. Its step scatters from glass to glass by 0.6 to 1.2 V, depending on the layer, so only the mean of many is a prediction. A state's shares are as the DFT code divides it among the atoms, and another division would give other shares.", "zero_of_the_shifts": "The blank only adds HfO₂ to HfO₂, which should shift nothing, yet its vacuum step lies 0.26 ± 0.05 V from that of the stack with no layer, for an unknown cause. So the zero of these shifts is unsure by about that much, and those from the blank were mostly more negative than the measured ones.", "threshold_shift_of_all_cells_V": {"mean": 0.015, "standard_error": 0.067, "cells": 117, "mean_from_the_stack_with_no_layer": 0.282}, "left_out_of_the_mean_because": "the gap was under 0.2 eV", "r2SCAN": {"vacuum_step_hafnia_less_silica_eV": 0.055, "slab_gap_eV": 0.124, "highest_filled_state_shares": {"O": 0.94, "Si": 0.0, "Hf": 0.04, "Sn": 0.02, "Al": 0.0}, "lowest_empty_state_shares": {"O": 0.56, "Si": 0.03, "Hf": 0.0, "Sn": 0.4, "Al": 0.0}, "threshold_shift_V": -1.02, "largest_force_left_eV_per_angstrom": 1.828, "dopants": {"Al": {"effective_coordination_number": 3.98, "oxygen_bond_angstrom": 1.751, "share_of_its_oxygens_on_Si": 0.38, "share_of_its_oxygens_on_Hf": 0.62}, "Sn": {"effective_coordination_number": 4.46, "oxygen_bond_angstrom": 2.005, "share_of_its_oxygens_on_Si": 0.61, "share_of_its_oxygens_on_Hf": 0.3}}, "Si_O_Si_bridges": 39, "oxygens_on_one_Si": 18, "O_O_bonds": 0}, "structure_from_the_learned_potentials": {"cell_angstrom": [10.5, 10.5, 29.0], "elements": "O Si Si Si O O O Si O O O O O O O Si O O Si Si O O Si O O Si O O Si O Si O Si O Si O O O Si O O O O O Si Si O O O Si O O O O Si O O Si O O O O O Si O Si O Si Si Si O O O O Hf O O O Hf Hf O Hf O Hf Hf O O Hf O O O O Hf O O O O Hf Hf O O O Hf O O Hf O O O O Hf O Hf Hf O O Hf Hf Hf O O O O O O O O O Hf O O Hf Hf Hf Hf O O O O Hf O O O O O Sn O Al O O O O Sn Sn O O Al O Sn O O O O O O Sn Sn", "tags": "00010101100101010011101101110001011110000001000010010101011110101100010112121211111222221212111212222222112122211212121121221211112122121122211111111111111111111111111", "positions_angstrom": [[7.743, 0.365, 5.551], [9.655, 6.299, 8.169], [7.18, 1.645, 6.426], [9.683, 8.283, 10.333], [1.966, 5.513, 5.753], [9.781, 1.545, 10.553], [10.245, 7.582, 7.384], [2.674, 9.702, 10.317], [3.895, 0.243, 10.67], [6.762, 8.245, 5.356], [7.498, 1.3, 8.004], [1.386, 0.017, 10.891], [8.402, 5.485, 7.519], [5.149, 2.491, 11.496], [0.429, 5.288, 8.091], [8.254, 3.696, 13.728], [3.124, 0.401, 6.777], [3.268, 7.054, 7.515], [1.833, 7.32, 11.691], [2.123, 4.217, 11.181], [4.727, 5.722, 12.281], [9.973, 4.476, 5.799], [5.582, 6.397, 11.088], [6.671, 3.649, 13.676], [5.882, 6.712, 7.344], [0.852, 7.908, 14.686], [8.904, 8.584, 11.698], [7.148, 10.164, 10.115], [1.796, 0.036, 7.647], [5.55, 1.588, 6.226], [4.544, 6.226, 8.102], [2.982, 8.366, 11.175], [3.195, 3.532, 8.194], [9.071, 7.019, 9.489], [9.65, 3.115, 10.959], [3.499, 0.777, 15.924], [8.906, 3.843, 9.743], [1.057, 1.199, 8.542], [6.973, 10.341, 8.553], [4.412, 6.795, 5.217], [4.245, 4.676, 7.719], [9.366, 8.758, 5.365], [4.045, 2.17, 8.302], [2.742, 3.86, 9.713], [7.913, 9.271, 5.945], [8.308, 4.665, 6.122], [7.144, 5.593, 5.318], [2.264, 9.379, 8.692], [8.794, 3.126, 12.306], [2.872, 6.86, 5.937], [5.365, 10.351, 8.195], [4.711, 6.439, 9.674], [7.734, 9.245, 7.594], [5.758, 0.154, 12.578], [6.051, 6.814, 5.732], [9.906, 9.659, 9.453], [7.751, 3.126, 6.096], [4.543, 1.058, 11.92], [0.982, 9.881, 17.943], [6.855, 5.441, 10.808], [1.488, 7.512, 13.254], [1.903, 3.441, 7.182], [0.613, 7.722, 10.747], [0.908, 4.65, 6.658], [0.591, 3.753, 11.208], [3.485, 8.226, 16.076], [0.64, 10.018, 6.676], [0.274, 8.526, 6.185], [4.538, 0.976, 7.344], [0.245, 0.509, 9.845], [1.712, 7.989, 5.547], [8.878, 2.704, 14.877], [0.974, 1.617, 15.125], [2.281, 5.836, 21.962], [9.858, 2.181, 19.62], [10.254, 2.34, 21.755], [6.483, 9.241, 18.215], [2.282, 9.336, 21.965], [1.982, 3.706, 18.391], [4.847, 5.832, 19.724], [3.802, 9.042, 17.486], [10.318, 5.933, 19.562], [3.666, 4.226, 19.458], [3.747, 9.335, 23.362], [6.412, 0.592, 22.26], [7.527, 2.343, 21.963], [4.999, 5.841, 21.778], [6.412, 7.59, 22.261], [3.71, 0.254, 19.552], [5.042, 0.589, 23.735], [3.237, 2.157, 18.192], [7.858, 4.092, 23.779], [10.458, 9.445, 19.595], [8.912, 4.043, 19.714], [0.904, 4.04, 20.11], [7.524, 9.342, 21.965], [8.8, 0.012, 16.446], [3.747, 2.334, 23.362], [9.004, 2.34, 23.343], [10.296, 7.59, 23.71], [7.856, 0.593, 23.778], [10.252, 5.839, 21.755], [3.746, 5.835, 23.36], [4.999, 9.34, 21.779], [6.139, 4.05, 20.164], [4.896, 9.137, 19.578], [2.599, 7.584, 23.779], [8.915, 0.35, 19.321], [2.599, 4.085, 23.778], [5.042, 7.586, 23.736], [1.167, 0.585, 22.243], [0.918, 7.593, 20.157], [8.859, 5.951, 15.833], [1.167, 4.085, 22.24], [1.243, 5.652, 18.106], [2.599, 0.585, 23.783], [7.429, 4.095, 18.304], [9.004, 5.839, 23.343], [9.844, 1.714, 16.215], [6.071, 2.48, 18.144], [10.298, 4.087, 23.711], [6.327, 7.554, 20.175], [10.295, 0.59, 23.711], [5.042, 4.089, 23.737], [3.812, 7.489, 19.672], [5.0, 2.342, 21.779], [6.168, 0.673, 20.027], [8.985, 5.905, 17.985], [4.78, 2.264, 19.629], [7.628, 4.587, 16.38], [2.282, 2.334, 21.965], [7.486, 7.498, 18.369], [1.166, 7.586, 22.241], [9.003, 9.34, 23.343], [7.191, 0.707, 17.923], [7.526, 5.84, 21.964], [9.071, 7.892, 19.447], [6.263, 0.622, 16.179], [7.857, 7.59, 23.777], [6.412, 4.091, 22.261], [10.252, 9.34, 21.755], [8.536, 2.337, 17.804], [0.831, 0.718, 20.224], [0.506, 2.337, 17.949], [4.23, 3.582, 14.79], [7.128, 9.318, 11.983], [2.85, 3.522, 12.445], [8.444, 9.182, 15.307], [4.582, 8.644, 14.964], [7.968, 7.722, 16.286], [6.234, 5.872, 18.252], [5.924, 7.888, 11.519], [2.72, 0.254, 17.726], [5.235, 10.472, 14.675], [8.823, 5.2, 14.016], [2.187, 5.816, 11.339], [1.884, 5.751, 16.436], [9.95, 8.641, 14.622], [6.917, 3.912, 9.526], [0.53, 6.472, 15.532], [3.786, 1.087, 13.418], [3.356, 6.645, 16.329], [2.058, 4.003, 16.331], [1.992, 8.687, 15.537], [7.252, 9.476, 14.053], [4.859, 3.901, 12.958], [2.735, 2.393, 14.94]]}, "structure_after_r2SCAN": {"cell_angstrom": [10.5, 10.5, 29.0], "elements": "O Si Si Si O O O Si O O O O O O O Si O O Si Si O O Si O O Si O O Si O Si O Si O Si O O O Si O O O O O Si Si O O O Si O O O O Si O O Si O O O O O Si O Si O Si Si Si O O O O Hf O O O Hf Hf O Hf O Hf Hf O O Hf O O O O Hf O O O O Hf Hf O O O Hf O O Hf O O O O Hf O Hf Hf O O Hf Hf Hf O O O O O O O O O Hf O O Hf Hf Hf Hf O O O O Hf O O O O O Sn O Al O O O O Sn Sn O O Al O Sn O O O O O O Sn Sn", "tags": "00010101100101010011101101110001011110000001000010010101011110101100010112121211111222221212111212222222112122211212121121221211112122121122211111111111111111111111111", "positions_angstrom": [[7.743, 0.365, 5.551], [9.655, 6.299, 8.169], [7.18, 1.645, 6.426], [9.756, 8.275, 10.244], [1.966, 5.513, 5.753], [9.915, 1.491, 10.624], [10.245, 7.582, 7.384], [2.731, 9.689, 10.262], [3.951, 0.261, 10.481], [6.762, 8.245, 5.356], [7.498, 1.3, 8.004], [1.45, -0.028, 10.888], [8.402, 5.485, 7.519], [5.245, 2.517, 11.343], [0.429, 5.288, 8.091], [8.196, 3.631, 13.584], [3.124, 0.401, 6.777], [3.268, 7.054, 7.515], [1.896, 7.318, 11.479], [2.052, 4.235, 11.1], [4.696, 5.83, 12.305], [9.973, 4.476, 5.799], [5.534, 6.317, 11.009], [6.618, 3.799, 13.396], [5.882, 6.712, 7.344], [0.855, 7.674, 14.465], [9.032, 8.625, 11.618], [7.172, 10.299, 10.131], [1.796, 0.036, 7.647], [5.55, 1.588, 6.226], [4.544, 6.226, 8.102], [3.093, 8.37, 11.118], [3.195, 3.532, 8.194], [9.065, 6.99, 9.503], [9.667, 3.033, 10.809], [3.439, 0.54, 15.597], [8.719, 3.516, 9.574], [1.057, 1.199, 8.542], [6.973, 10.341, 8.553], [4.412, 6.795, 5.217], [4.245, 4.676, 7.719], [9.366, 8.758, 5.365], [4.045, 2.17, 8.302], [2.702, 3.746, 9.711], [7.913, 9.271, 5.945], [8.308, 4.665, 6.122], [7.144, 5.593, 5.318], [2.264, 9.379, 8.692], [8.504, 3.068, 11.975], [2.872, 6.86, 5.937], [5.365, 10.351, 8.195], [4.617, 6.416, 9.674], [7.734, 9.245, 7.594], [5.782, 0.13, 12.446], [6.051, 6.814, 5.732], [9.926, 9.67, 9.383], [7.751, 3.126, 6.096], [4.589, 1.007, 11.754], [0.992, 9.573, 17.595], [6.611, 5.124, 10.695], [1.441, 7.441, 12.996], [1.903, 3.441, 7.182], [0.738, 7.74, 10.477], [0.908, 4.65, 6.658], [0.466, 3.87, 11.116], [3.497, 8.044, 15.707], [0.64, 10.018, 6.676], [0.274, 8.526, 6.185], [4.538, 0.976, 7.344], [0.311, 0.451, 9.836], [1.712, 7.989, 5.547], [8.758, 2.413, 14.454], [0.902, 1.474, 14.731], [2.338, 5.608, 21.576], [9.911, 1.968, 19.267], [10.311, 2.113, 21.37], [6.536, 9.004, 17.91], [2.339, 9.109, 21.579], [2.018, 3.472, 18.054], [4.922, 5.586, 19.35], [3.856, 8.841, 17.098], [10.398, 5.747, 19.186], [3.722, 3.976, 19.075], [3.805, 9.107, 22.977], [6.469, 0.364, 21.875], [7.584, 2.116, 21.577], [5.056, 5.614, 21.392], [6.469, 7.362, 21.875], [3.774, 0.01, 19.211], [5.1, 0.361, 23.349], [3.237, 1.895, 17.837], [7.915, 3.864, 23.393], [10.454, 9.205, 19.258], [8.965, 3.904, 19.218], [0.926, 3.784, 19.717], [7.582, 9.114, 21.58], [8.905, -0.224, 16.14], [3.804, 2.107, 22.977], [9.061, 2.112, 22.957], [10.354, 7.363, 23.324], [7.913, 0.365, 23.392], [10.31, 5.612, 21.37], [3.803, 5.608, 22.974], [5.056, 9.113, 21.394], [6.202, 3.813, 19.767], [4.929, 8.861, 19.234], [2.656, 7.357, 23.393], [8.944, 0.142, 18.998], [2.657, 3.858, 23.392], [5.1, 7.359, 23.35], [1.225, 0.358, 21.858], [0.97, 7.379, 19.754], [9.0, 5.944, 15.466], [1.224, 3.857, 21.855], [1.396, 5.442, 17.777], [2.656, 0.357, 23.398], [7.423, 3.819, 17.917], [9.061, 5.611, 22.957], [9.8, 1.527, 15.879], [6.064, 2.255, 17.762], [10.355, 3.859, 23.326], [6.34, 7.281, 19.791], [10.352, 0.362, 23.325], [5.1, 3.861, 23.351], [3.856, 7.22, 19.214], [5.057, 2.114, 21.394], [6.23, 0.485, 19.633], [9.207, 5.932, 17.513], [4.795, 2.042, 19.272], [7.954, 4.408, 16.032], [2.339, 2.106, 21.579], [7.524, 7.262, 18.04], [1.224, 7.359, 21.855], [9.06, 9.112, 22.957], [7.205, 0.471, 17.709], [7.583, 5.613, 21.578], [9.054, 7.667, 19.206], [6.325, 0.366, 15.909], [7.914, 7.362, 23.392], [6.469, 3.863, 21.876], [10.31, 9.112, 21.37], [8.534, 2.083, 17.46], [0.882, 0.505, 19.806], [0.523, 2.109, 17.546], [4.326, 3.228, 14.703], [7.202, 9.247, 11.882], [2.792, 3.576, 12.383], [8.39, 8.966, 15.096], [4.517, 8.515, 14.537], [7.805, 7.518, 15.957], [6.321, 5.609, 17.85], [6.196, 7.733, 11.242], [2.697, -0.005, 17.471], [5.132, 10.369, 14.517], [8.962, 5.041, 13.668], [2.241, 5.814, 11.131], [1.994, 5.53, 16.126], [9.834, 8.146, 14.495], [6.933, 3.218, 10.488], [0.653, 6.186, 15.189], [3.704, 1.088, 13.101], [3.431, 6.443, 15.854], [2.087, 3.788, 15.968], [1.965, 8.504, 15.274], [7.271, 9.313, 13.833], [4.713, 4.02, 13.006], [2.683, 2.195, 14.716]]}, "run_times": ["melt and quench of 2 cells with the learned potential PET-MAD, 64 runs (167 atoms): 3,048 to 6,376 s each on 4 vCPUs (AMD EPYC, Intel Xeon).", "r²SCAN relaxation, 128 runs (167 atoms): 121 to 1,069 s each on 16 vCPUs (AMD EPYC, Intel Xeon).", "HSE06 single point, 2 runs (167 atoms): 649 to 962 s each on 16 vCPUs (Intel Xeon)."]}